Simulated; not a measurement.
{"formula": "Y2Ir2O7", "space_group": "Fd-3m", "property": "phonon spectrum", "method": {"name": "harmonic phonons by finite displacements in r²SCAN", "program": "The DFT code for the forces and phonopy 4.13 for the interpolation, with our own scripts for the force constants and sums", "known_error": "In our tests on crystals that r²SCAN makes magnetic metals, the highest optical frequency at Γ, without any longitudinal shift, was typically 4% from the measured one and at worst 19% (12 crystals), but it gave a stable ferromagnet (hcp Co) a large imaginary mode in two programs."}, "notes": ["The force constants are from frozen waves at 3 distinct wavevectors, on a superlattice that is at least 14 Å across.", "The electrons are smeared by 0.15 eV, which weakens any anomaly that comes from the Fermi surface.", "The sums over the modes are given whether or not the crystal survives to each temperature, and leave out anharmonicity, thermal expansion, the electrons' part and the spins' part.", "The k-points can move a metal's low modes far: in our tests a denser mesh raised one by half in one metal, and made a large imaginary one real in another.", "The spectrum is that of this magnetic state, and weak moments that the real metal lacks could hide an instability.", "An instability that the Fermi surface causes between the calculated wavevectors could be missed, as could a weak one to a uniform strain.", "The Debye temperature is that of a Debye spectrum with the same mean frequency, and can lie far from the usual one, which rests on the sound waves.", "The dispersion's lines are in the reciprocal axes of the conventional cell, and run from Γ up to the wave that doubles the primitive cell. A point with * is interpolated, which is least sure for the lowest branches, and can make a real mode imaginary.", "The values leave out spin–orbit coupling.", "The remaining notes are on the crystal's structure and ground state.", "Without a U, r²SCAN can turn an insulating oxide or halide with moments into a metal.", "The magnetic orders were compared without spin–orbit coupling, which is strong on Ir, and can change which is lowest.", "r²SCAN can give a metal moments that are too large, or that the real one lacks, and can choose the wrong order."], "caution": "Some of these results are doubtful; see the notes after them.", "structure": {"origin_choice": 2, "cell": {"a": 10.164}, "sites": [["Y", "16c", 0, 0, 0], ["Ir", "16d", 0.5, 0.5, 0.5], ["O", "8a", 0.125, 0.125, 0.125], ["O", "48f", 0.4128, 0.125, 0.125]], "relaxed_in": "r²SCAN", "starting_structure": "a calculated one from the Materials Project"}, "values": {"has_imaginary_modes": false, "highest_frequency_cm-1": 682, "optical_frequencies_at_gamma_cm-1": [90, 90, 90, 113, 113, 121, 121, 121, 161, 161, 161, 177, 177, 177, 210, 214, 214, 221, 221, 221, 232, 232, 232, 310, 310, 310, 343, 344, 344, 344, 350, 350, 350, 381, 381, 414, 414, 414, 416, 416, 416, 471, 493, 493, 507, 507, 507, 525, 559, 559, 559, 615, 615, 615, 637, 637, 637, 658, 658, 658, 677, 677, 677], "frequencies_at_zone_boundary_cm-1": {"L": [81, 81, 88, 88, 91, 123, 123, 129, 129, 143, 149, 154, 155, 155, 166, 166, 185, 190, 190, 202, 209, 209, 216, 216, 232, 263, 297, 299, 300, 300, 304, 339, 339, 351, 361, 361, 377, 377, 424, 428, 431, 431, 438, 438, 445, 469, 469, 471, 471, 491, 558, 572, 572, 580, 611, 611, 633, 634, 650, 650, 659, 659, 659, 668, 675, 675], "X": [95, 95, 98, 98, 109, 109, 109, 109, 150, 150, 163, 163, 166, 166, 168, 168, 172, 172, 177, 177, 212, 212, 212, 212, 258, 258, 288, 288, 301, 301, 314, 314, 334, 334, 369, 369, 396, 396, 412, 412, 436, 436, 442, 442, 458, 458, 461, 461, 471, 471, 569, 569, 579, 579, 613, 613, 646, 646, 647, 647, 648, 648, 662, 662, 682, 682]}, "dispersion_cm-1": {"(ζ, 0, 0)": {"ζ = 0": [0, 0, 0, 90, 90, 90, 113, 113, 121, 121, 121, 161, 161, 161, 177, 177, 177, 210, 214, 214, 221, 221, 221, 232, 232, 232, 310, 310, 310, 343, 344, 344, 344, 350, 350, 350, 381, 381, 414, 414, 414, 416, 416, 416, 471, 493, 493, 507, 507, 507, 525, 559, 559, 559, 615, 615, 615, 637, 637, 637, 658, 658, 658, 677, 677, 677], "ζ = 1/2*": [54, 54, 97, 97, 99, 99, 112, 130, 130, 130, 139, 140, 140, 160, 175, 175, 197, 200, 202, 205, 205, 210, 223, 223, 224, 257, 296, 309, 309, 311, 320, 335, 340, 340, 359, 359, 385, 399, 405, 405, 423, 430, 430, 439, 461, 473, 476, 488, 489, 489, 550, 565, 565, 577, 613, 613, 624, 640, 643, 643, 655, 661, 661, 668, 678, 678], "ζ = 1": [95, 95, 98, 98, 109, 109, 109, 109, 150, 150, 163, 163, 166, 166, 168, 168, 172, 172, 177, 177, 212, 212, 212, 212, 258, 258, 288, 288, 301, 301, 314, 314, 334, 334, 369, 369, 396, 396, 412, 412, 436, 436, 442, 442, 458, 458, 461, 461, 471, 471, 569, 569, 579, 579, 613, 613, 646, 646, 647, 647, 648, 648, 662, 662, 682, 682]}, "(ζ, ζ, 0)": {"ζ = 0": [0, 0, 0, 90, 90, 90, 113, 113, 121, 121, 121, 161, 161, 161, 177, 177, 177, 210, 214, 214, 221, 221, 221, 232, 232, 232, 310, 310, 310, 343, 344, 344, 344, 350, 350, 350, 381, 381, 414, 414, 414, 416, 416, 416, 471, 493, 493, 507, 507, 507, 525, 559, 559, 559, 615, 615, 615, 637, 637, 637, 658, 658, 658, 677, 677, 677], "ζ = 1/2*": [72, 75, 96, 98, 107, 114, 120, 124, 130, 134, 140, 147, 148, 164, 167, 177, 187, 192, 198, 201, 203, 206, 222, 224, 225, 271, 273, 291, 300, 304, 329, 339, 342, 347, 353, 359, 379, 394, 411, 423, 426, 434, 435, 449, 449, 458, 465, 477, 479, 488, 556, 571, 576, 577, 611, 614, 630, 638, 646, 650, 657, 659, 660, 666, 675, 679], "ζ = 1": [95, 95, 98, 98, 109, 109, 109, 109, 150, 150, 163, 163, 166, 166, 168, 168, 172, 172, 177, 177, 212, 212, 212, 212, 258, 258, 288, 288, 301, 301, 314, 314, 334, 334, 369, 369, 396, 396, 412, 412, 436, 436, 442, 442, 458, 458, 461, 461, 471, 471, 569, 569, 579, 579, 613, 613, 646, 646, 647, 647, 648, 648, 662, 662, 682, 682]}, "(ζ, ζ, ζ)": {"ζ = 0": [0, 0, 0, 90, 90, 90, 113, 113, 121, 121, 121, 161, 161, 161, 177, 177, 177, 210, 214, 214, 221, 221, 221, 232, 232, 232, 310, 310, 310, 343, 344, 344, 344, 350, 350, 350, 381, 381, 414, 414, 414, 416, 416, 416, 471, 493, 493, 507, 507, 507, 525, 559, 559, 559, 615, 615, 615, 637, 637, 637, 658, 658, 658, 677, 677, 677], "ζ = 1/4*": [46, 46, 87, 90, 97, 97, 120, 120, 123, 123, 140, 151, 151, 154, 175, 175, 189, 204, 204, 207, 213, 213, 219, 226, 226, 254, 288, 308, 308, 326, 336, 336, 336, 348, 355, 355, 382, 382, 413, 419, 419, 425, 430, 430, 465, 477, 477, 494, 494, 494, 542, 567, 567, 571, 612, 612, 623, 636, 644, 644, 658, 659, 659, 673, 675, 675], "ζ = 1/2": [81, 81, 88, 88, 91, 123, 123, 129, 129, 143, 149, 154, 155, 155, 166, 166, 185, 190, 190, 202, 209, 209, 216, 216, 232, 263, 297, 299, 300, 300, 304, 339, 339, 351, 361, 361, 377, 377, 424, 428, 431, 431, 438, 438, 445, 469, 469, 471, 471, 491, 558, 572, 572, 580, 611, 611, 633, 634, 650, 650, 659, 659, 659, 668, 675, 675]}}, "density_of_states": {"bin_width_cm-1": 40, "percent_of_modes": [0, 1, 9, 9, 9, 8, 2, 6, 7, 4, 8, 8, 2, 1, 5, 6, 12, 1]}, "mean_frequency_cm-1": 358, "mean_frequency_by_element_cm-1": {"Y": 171, "Ir": 193, "O": 458}, "debye_temperature_of_the_mean_frequency_K": 686, "widest_gap_cm-1": 28, "branch_groups": [{"branches": 36, "range_cm-1": [0, 369], "kinetic_energy_percent": {"O": 38, "Y": 32, "Ir": 30}}, {"branches": 14, "range_cm-1": [377, 507], "kinetic_energy_percent": {"O": 93}}, {"branches": 4, "range_cm-1": [525, 583], "kinetic_energy_percent": {"O": 95}}, {"branches": 12, "range_cm-1": [611, 682], "kinetic_energy_percent": {"O": 97}}], "zero_point_energy_meV_per_atom": 66.5, "vibrational_free_energy_meV_per_atom": {"50 K": 66, "100 K": 65, "200 K": 56, "298 K": 40, "600 K": -45, "1000 K": -214}, "vibrational_entropy_J_per_K_mol_atoms": {"50 K": 1.1, "100 K": 4.6, "200 K": 12.4, "298 K": 19.2, "600 K": 34.2, "1000 K": 46.3}, "isochoric_heat_capacity_J_per_K_mol_atoms": {"50 K": 2.7, "100 K": 7.7, "200 K": 15.0, "298 K": 19.0, "600 K": 23.1, "1000 K": 24.3}, "isochoric_specific_heat_at_298_K_J_per_g_K": 0.311, "mean_on_site_force_constant_N_per_m": {"Y": 191, "Ir": 584, "O": 220}, "rms_displacement_along_one_axis_at_298_K_Å": {"Y": 0.071, "Ir": 0.048, "O": 0.071}, "rms_displacement_along_one_axis_at_0_K_Å": {"Y": 0.037, "Ir": 0.024, "O": 0.052}}, "measured": ["Measured: highest zone-centre phonon 700 cm⁻¹ (polycrystal, 295 K, Raman scattering)."], "ground_state": {"method": "r²SCAN", "program": "dft", "energy_above_hull_meV_per_atom": 0, "magnetic_order": "ferromagnetic"}, "notes_on_the_results": {"notes": ["The zone's boundary is listed only where a wave doubles the cell. The softest mode there has 61% of its kinetic energy on Y, 27% on Ir and 11% on O, and moves the atoms mostly across the wavevector. Y moves furthest.", "It's calculated as a metal, without LO–TO splitting, so if the real crystal has a gap, the top of each band of modes may be too low.", "The forces are those of its calculated ferromagnetic order at 0 K.", "The remaining notes are on the crystal's structure and ground state.", "The Ir ions lie on a symmetry axis and, by a rough count from the net moment, may have their d level partly filled, and no run started from a Jahn–Teller distortion that alternates from ion to ion. So r²SCAN could have missed a gap that needs such a distortion, or an order of the orbitals or charges.", "Spin–orbit coupling takes the ground state's density of states at the Fermi level from 0.25 to 0.39 per eV per atom.", "Spin–orbit coupling takes the ground state's largest spin moment from 0.50 to 0.26 μB."]}, "run_times": {"this_property": ["r²SCAN single point, 20 runs (spin-polarised): from 15 s (22 atoms, 6×6×6 k-mesh) to 11 min (44 atoms, 108 k-points) on 16 vCPUs, summing to 2.0 h.", "phonopy, phonon spectrum and thermal properties from given force constants (22 atoms): 2 s on 4 vCPUs (AMD EPYC).", "phonopy, phonon density of states from given force constants (22 atoms): 2 s on 4 vCPUs (AMD EPYC).", "phonopy, phonon dispersion from given force constants (22 atoms): 2 s on 4 vCPUs (AMD EPYC).", "Together these used 32 vCPU-hours."]}}